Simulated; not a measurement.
{"formula": "Ba3AgNbS6", "space_group": "R-3c", "property": "refractive index and optical absorption", "method": {"name": "r²SCAN+rVV10 by independent particles, moved to HSE06's gap, without excitons, local fields, phonons or spin–orbit coupling", "program": "dft", "known_error": "In our tests on 54 crystals with direct gaps over 1.2 eV, it missed the refractive index measured below the gap by 3% on average, while Abbe numbers were about a quarter too high, and absorption near the edge was often only half the measured."}, "notes": ["The onsets share the error of HSE06's gap. In our tests on nine compounds of Cu with an early transition metal, HSE06 was usually too wide, by 0.3 eV on average, and in two such oxides of Ag it was within 0.25.", "Coordinates of k are in the reciprocal axes of the conventional cell.", "The remaining notes are on the crystal's structure and ground state.", "r²SCAN+rVV10 puts Cu's and Ag's filled d levels too high, so such a compound's gap is typically 0.6 to 1.1 eV too narrow, and can close."], "values": {"refractive_index_at_long_wavelengths": 2.78, "electronic_permittivity": 7.74, "refractive_index_at_589_nm": 3.51, "refractive_index_at_589_nm_by_polarisation": {"across c": 3.56, "along c": 3.41}, "birefringence_at_long_wavelengths": 0.249, "birefringence_at_589_nm": 0.143, "abbe_number": null, "onset_of_direct_absorption_at_1_per_μm_eV": 1.6, "onset_above_band_gap_eV": 0.17, "onset_of_direct_absorption_at_10_per_μm_eV": 1.75, "direct_absorption_at_589_nm_per_μm": 22, "efficiency_of_an_ideal_solar_cell_0.5_μm_thick_by_direct_absorption_percent": 26.9}, "structure": {"cell": {"a": 11.91, "c": 13.754}, "sites": [["Ag", "6a", 0, 0, 0.25], ["Ba", "18e", 0.3728, 0, 0.25], ["Nb", "6b", 0, 0, 0], ["S", "36f", 0.025, 0.179, 0.3937]], "relaxed_in": "r²SCAN+rVV10", "starting_structure": "a guess, made by putting other elements into another crystal's structure, and relaxing or resizing it with learned potentials"}, "ground_state": {"method": "r²SCAN+rVV10", "program": "dft", "energy_above_hull_meV_per_atom": 0, "magnetic_order": "none"}, "notes_on_the_results": {"notes": ["Every transition is moved up by 0.54 eV, which makes the least direct gap 1.54 eV, as in HSE06. The band gap in HSE06 is 1.44 eV, and without phonons nothing is absorbed between the two.", "The transition across r²SCAN+rVV10's least direct gap, at the zone-boundary point k = (0.5, 0.5, 0), is forbidden or nearly so: its Kane energy 2|p|²/m is under 0.01 eV. The first transition at that point whose mean Kane energy is 1 eV or more lies 1.19 eV higher.", "The polarisations' onsets lie close together: their spread, from where one reaches 1 per μm to where all do, is 0.04 eV.", "Up to 9 eV, the mean ε₂, smoothed, has peaks of 8.4 at 2.4 eV, 7.3 at 6.2 eV and 7.3 at 7.1 eV.", "Light of 589 nm lies above the direct gap, so the index there is the real part of a complex one, which we haven't tested and which can change fast with the wavelength. The mean index doesn't rise from 656 nm to 486, where it is 3.37 and 2.66, so it has no Abbe number.", "Sunlight (AM1.5G) offers 31.4 mA/cm² above the band gap of 1.44 eV, of which a film 500 nm thick on a mirror, with no reflection at its front, absorbs 25.7 by direct transitions. With only the radiative loss of a perfect absorber with that gap, a film's efficiency would be 26.9%."]}, "run_times": {"this_property": ["HSE06 single point with band energies (22 atoms, 32 k-points, bands at 1 k-point): 41 s on 32 vCPUs (AMD EPYC).", "r²SCAN+rVV10 single point with independent-particle optics (22 atoms, 54 k-points, 142 empty bands): 35 min on 4 vCPUs (AMD EPYC).", "r²SCAN+rVV10 single point with independent-particle optics (22 atoms, 54 k-points, 1 k-point for the optics, 73 empty bands): 25 s on 16 vCPUs (AMD EPYC).", "Together these used 2.8 vCPU-hours."]}}